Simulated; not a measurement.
{"property": "energy of a planar fault", "host": "AlAs", "host_structure": "zinc-blende", "fault": "intrinsic stacking fault on (1 1 1)", "condition": "10×10²⁰ free holes per cm³", "series": ["The intrinsic stacking fault on (1 1 1) in zinc-blende AlAs, by free carriers"], "definition": "The energy is the excess over the perfect crystal, for each unit of the fault's area. The carriers have a uniform background of opposite charge in place of dopants, in the neutral crystal's lattice. The smearing weakens their binding, and a deep level can draw only on the carriers of this short cell.", "method": "r²SCAN, with plane waves and PAW, in a periodic cell of 28 atoms with no vacuum, and one fault in its 46 Å. The stacking defines the structure, so none was searched for. The atoms and the cell relaxed along the normal, keeping the threefold symmetry. The plane waves faded out smoothly about a cutoff of 390 eV, with Gaussian smearing of 0.1 eV, and energies are taken to zero width. It was relaxed on 13×13×1 k-points, and its energy is on 25×25×2. The DFT code's search for lower electronic states ran on each final structure, and included magnetic ones. HSE06, PBEsol and LDA repeated it as single points on r²SCAN's structures, at 300, 300 and 300 eV. The structures were scaled by 0.999 for PBEsol and 0.991 for LDA, which brings the pure host to that functional's own volume. HSE06 took the coarser mesh, and its energies add r²SCAN's change from that to the finer one. There is no spin–orbit coupling, and no vibration or temperature. Neighbours are listed out to 3.00 Å, or to 1.22 times the nearest one's distance if that is more.", "known_errors": "Against measured intrinsic, I2 and single Shockley faults in 20 semiconductors, the median error was 10% (6 mJ/m²) in r²SCAN, 11% in HSE06, 18% in PBEsol and 29% in LDA. r²SCAN missed by a factor of 1.7 to 4.6 in ZnO, where it was low, and in GaN, InN, BeO, ZnS and ZnSe, where it was high. Other stackings' energies weren't checked. Cells half as long again moved 14 faults' energies by 1.2 mJ/m² (0.5%) on average, and at most by 9 (2.5%). The effect of strain or of carriers hasn't been checked against measurements.", "fault_energy_mJ_per_m2": {"r2SCAN": 22.8, "HSE06": 18.3, "PBEsol": 14.6, "LDA": 15.8}, "agreement": "The methods agree on the sign. They span 8.2, or 46% of their mean size.", "at_the_fault_r2SCAN": {"energy_for_each_cell_of_the_plane_meV": 19.9, "area_of_that_cell_ang2": 13.96, "on_the_coarser_mesh_mJ_per_m2": 26.6, "expansion_along_the_normal_ang": 0.03, "layers_by_cubic_or_hexagonal_stacking": "cccccchhcccccc", "nearest_inequivalent_atoms": [{"element": "As", "height_ang": -3.71, "stacking": "cubic", "neighbours_ang": "4 Al at 2.461", "bader_charge_e": -2.06}, {"element": "Al", "height_ang": -2.88, "stacking": "hexagonal", "neighbours_ang": "3 As at 2.461, 1 As at 2.466", "bader_charge_e": 2.1}, {"element": "As", "height_ang": -0.41, "stacking": "hexagonal", "neighbours_ang": "4 Al at 2.463", "bader_charge_e": -2.06}, {"element": "Al", "height_ang": 0.42, "stacking": "hexagonal", "neighbours_ang": "4 As at 2.463", "bader_charge_e": 2.11}, {"element": "As", "height_ang": 2.88, "stacking": "hexagonal", "neighbours_ang": "3 Al at 2.460, 1 Al at 2.465", "bader_charge_e": -2.06}, {"element": "Al", "height_ang": 3.7, "stacking": "cubic", "neighbours_ang": "4 As at 2.459", "bader_charge_e": 2.11}]}, "perfect_crystal_r2SCAN": {"space_group": "F-43m (216)", "unstrained_cell_to_which_the_indices_refer": {"a_ang": 5.679, "b_ang": 5.679, "c_ang": 5.679, "alpha": 90.0, "beta": 90.0, "gamma": 90.0}, "bulk_modulus_at_fixed_shape_and_sites_GPa": 76, "unstrained_gap_eV": 1.81, "atoms": [{"element": "As", "neighbours_ang": "4 Al at 2.459", "bader_charge_e": -2.06}, {"element": "Al", "neighbours_ang": "4 As at 2.459", "bader_charge_e": 2.11}]}, "structure_r2SCAN": {"space_group": "P3m1 (156)", "cell_ang": [[4.016, 0.0, 0.0], [2.008, 3.478, 0.0], [0.0, 0.0, 45.931]], "atoms_ang": ["Al 0.000 0.000 -0.015", "As 0.000 0.000 2.444", "Al 4.016 2.318 3.263", "As 4.016 2.318 5.722", "Al 2.008 1.159 6.542", "As 2.008 1.159 9.000", "Al 0.000 0.000 9.820", "As 0.000 0.000 12.279", "Al 4.016 2.318 13.099", "As 4.016 2.318 15.558", "Al 2.008 1.159 16.376", "As 2.008 1.159 18.836", "Al 0.000 0.000 19.662", "As 0.000 0.000 22.129", "Al 2.008 1.159 22.958", "As 2.008 1.159 25.423", "Al 0.000 0.000 26.245", "As 0.000 0.000 28.703", "Al 4.016 2.318 29.523", "As 4.016 2.318 31.982", "Al 2.008 1.159 32.802", "As 2.008 1.159 35.261", "Al 0.000 0.000 36.081", "As 0.000 0.000 38.540", "Al 4.016 2.318 39.359", "As 4.016 2.318 41.818", "Al 2.008 1.159 42.638", "As 2.008 1.159 45.097"]}, "notes_on_the_results": {"doubts": ["In HSE06 the DFT code warned of excitonic_instability. That is a numerical caution on a cell with little or no gap, and not a finding."]}, "run_times": ["r²SCAN relaxation of the perfect crystal, in the DFT code (2 atoms): 7 s on 8 vCPUs (AMD EPYC).", "r²SCAN relaxation of a fault, with single points of it and of the perfect crystal, in the DFT code (28 atoms): 421 s on 16 vCPUs (AMD EPYC 9755).", "HSE06 single points on r²SCAN's structures, in the DFT code (28 atoms): 1,053 s on 16 vCPUs (AMD EPYC 9755).", "PBEsol search for the perfect crystal's volume, in the DFT code (2 atoms): 4 s on 8 vCPUs (AMD EPYC).", "PBEsol single points on r²SCAN's structures, in the DFT code (28 atoms): 134 s on 16 vCPUs (AMD EPYC).", "LDA search for the perfect crystal's volume, in the DFT code (2 atoms): 10 s on 8 vCPUs (Intel Xeon).", "LDA single points on r²SCAN's structures, in the DFT code (28 atoms): 253 s on 16 vCPUs (Intel Xeon)."]}